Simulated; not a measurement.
{"formula": "K2CrPuS4", "space_group": "P2/m", "property": "relaxed structure and formation energy", "method": {"name": "r²SCAN", "program": "dft", "known_error": "On compounds of Pa to Cm in our tests, with or without rVV10, it missed over 50 measured formation enthalpies by 0.07 to 0.08 eV per atom and 147 volumes by 2.2% on average."}, "notes": ["A learned potential took the relaxation's first steps, and DFT finished it. No distortion of lower symmetry was looked for, except any that an order of spins or orbitals brings, so the crystal may be unstable against one.", "The hull is built from a list of measured and predicted phases of these elements, in the same method. Most of those were relaxed by a learned potential and then loosely by DFT, which in a few left the potential's cell as it was.", "In our tests the cohesive energies of 22 transition metals missed by 0.4 eV per atom on average, and a compound carries its elements' errors in proportion.", "In our tests the cohesive energies of Th to Cm missed by up to 1 eV per atom.", "The density takes Pu's mass number as 244.", "A label such as K1 counts that element's sites, in the structure's order.", "Our list of phases has no other structure of this formula, so none was compared.", "A partly filled 5f shell has several states in r²SCAN, and a calculation can end in one that is up to 0.1 eV per atom above the lowest, with another gap and another ranking of the magnetic orders.", "The moments on plutonium are the spins alone, without the orbital moment, which opposes the spin and is usually as large or larger. The real moments on plutonium, and their order, may be quite different, or they may vanish. With five 5f electrons plutonium's real moment is about 1 μB at most, and with six it is zero, so a larger spin here doesn't mean a larger real moment.", "Plutonium has no stable isotope, so this crystal is radioactive.", "r²SCAN can give a metal moments that are too large, or that the real one lacks, and can choose the wrong order."], "caution": "Some of these results are doubtful; see the notes after them.", "structure": {"cell": {"a": 6.724, "b": 3.935, "c": 7.589, "beta": 107.27}, "sites": [["K", "1a", 0, 0, 0], ["K", "1e", 0.5, 0.5, 0], ["Cr", "1f", 0, 0.5, 0.5], ["Pu", "1g", 0.5, 0, 0.5], ["S", "2m", 0.2047, 0, 0.6842], ["S", "2n", 0.2405, 0.5, 0.3007]], "relaxed_in": "r²SCAN", "before_relaxation": {"source": "a calculated one from the Alexandria database", "space_group": "P2/m", "cell": {"a": 6.641, "b": 3.934, "c": 7.641, "beta": 107.32}, "sites": [["K", "1a", 0, 0, 0], ["K", "1e", 0.5, 0.5, 0], ["Cr", "1f", 0, 0.5, 0.5], ["Pu", "1g", 0.5, 0, 0.5], ["S", "2m", 0.2081, 0, 0.6839], ["S", "2n", 0.2468, 0.5, 0.3034]]}}, "values": {"formation_energy_eV_per_atom": -1.55, "energy_above_hull_meV_per_atom": 78, "cohesive_energy_eV_per_atom": 4.08, "band_gap_eV": 0.0, "states_at_fermi_level_per_eV_per_atom": 0.04, "unenhanced_sommerfeld_coefficient_mJ_per_K2_per_mol_of_atoms": 0.08, "density_g_per_cm3": 4.35, "volume_Å3_per_atom": 23.97, "magnetic_order": "ferromagnetic", "kind_of_order_is_decided_in_this_method": false, "net_moment_μB_per_formula_unit": 8.0, "formation_energy_with_spin_orbit_eV_per_atom": -1.545, "band_gap_with_spin_orbit_eV": 0.0, "states_at_fermi_level_with_spin_orbit_per_eV_per_atom": null, "dimensions_of_bonding": 3, "is_polar": false, "nearest_neighbours_Å": {"Cr–S": 2.52, "Pu–S": 2.75, "K–S": 3.08}, "neighbours": {"K1": "6 S (4 at 3.08 and 2 at 3.10 Å)", "K2": "6 S (2 at 3.26 and 4 at 3.28 Å) [KS₆ octahedron, angles 74 to 106°]", "Cr": "6 S (2 at 2.52 and 4 at 2.56 Å) [CrS₆ octahedron, angles 80 to 100°]", "Pu": "6 S (2 at 2.75 and 4 at 2.76 Å) [PuS₆ octahedron, angles 81 to 99°]", "S1": "2 Cr at 2.56 Å, 1 Pu at 2.75 Å and 3 K (1 at 3.10 and 2 at 3.28 Å)", "S2": "1 Cr at 2.52 Å, 2 Pu at 2.76 Å and 3 K (2 at 3.08 and 1 at 3.26 Å)"}, "shortest_distances_of_other_pairs_Å": {"K–K": 3.9, "Cr–Pu": 3.9, "Cr–Cr": 3.93, "Pu–Pu": 3.93}, "lowest_mixture_of_other_formulas": [{"formula": "KCrS2", "space_group": "R-3m", "share_of_atoms": 0.5, "formation_energy_eV_per_atom": -1.262, "structure_is_from": "the Materials Project"}, {"formula": "KPuS2", "space_group": "R-3m", "share_of_atoms": 0.5, "formation_energy_eV_per_atom": -1.993, "structure_is_by_analogy": true}], "energy_above_that_mixture_meV_per_atom": 78}, "notes_on_the_results": {"notes": ["The values with spin–orbit coupling rest on a further run, with no atom moved and the spins started along c. All the others leave it out. With Pa to Cm we haven't tested the coupling's effect on the formation energy against measurement, and it can differ much between functionals and between programs. The states vary steeply with energy near the Fermi level, so their average can be far from the density at that level itself.", "The states at the Fermi level are averaged over about 0.1 eV. Its bands overlap so little that this average may be what gives it most of them, so they and the Sommerfeld coefficient are only rough.", "Through its 6 S, Cr shares edges with 2 Cr and 4 Pu. Through its 6 S, Pu shares edges with 4 Cr and 2 Pu. That count leaves out K.", "The formation energy is relative to bcc K, antiferromagnetic bcc Cr, distorted δ-Pu (not its usual form, antiferromagnetic in r²SCAN, unlike the real metal) and orthorhombic S₈.", "The magnetic order is undecided, since the lowest states are too close to rank with confidence.", "Any gap is under 0.05 eV, as the valence and conduction bands touch or nearly do. r²SCAN puts the filled 5f levels of plutonium too high and the empty ones too low, which can close a gap, and then makes its magnetic order unreliable.", "With spin–orbit coupling it has no gap, as the valence and conduction bands, of both spins together, overlap by at least 0.04 eV. Without it there is none, as they overlap by at least 0.02 eV. The two overlaps come from different k-points, so a change in them needn't all be the coupling's.", "Its bands, in r²SCAN, touch or overlap only slightly, and that functional can close a real gap."]}, "run_times": {"relaxation_and_ground_state": ["The learned potential PET-OMat, first guess at the structure, which DFT may not use (8 atoms): 14 s on 4 vCPUs (AMD EPYC).", "r²SCAN single point, 6 runs (8 atoms, spin-polarised): from 48 s (50 k-points) to 2.0 min (168 k-points, light settings) on 4 vCPUs (Intel Xeon), summing to 8.7 min.", "r²SCAN single point, 16 runs (spin-polarised): from 22 s (16 atoms, 84 k-points, light settings) to 6.7 min (32 atoms, 144 k-points) on 16 vCPUs, summing to 24 min.", "r²SCAN relaxation, 4 runs (spin-polarised): from 50 s (8 atoms, 210 k-points, 6 steps) to 6.5 min (32 atoms, 30 k-points, 6 steps) on 16 vCPUs, summing to 11 min.", "r²SCAN single point with band energies, 3 runs (8 atoms, 576 k-points, spin-polarised): from 73 s (bands at 20 k-points) to 1.8 min (bands at 10 k-points) on 16 vCPUs (Intel Xeon), summing to 4.7 min.", "r²SCAN single point with density of states (8 atoms, 96 k-points, 768-point k-mesh for the density of states, spin-polarised): 27 s on 16 vCPUs (Intel Xeon).", "r²SCAN+SOC single point with density of states (8 atoms, 96 k-points, 768-point k-mesh for the density of states): 3.0 min on 16 vCPUs (Intel Xeon).", "r²SCAN+SOC single point with band energies (8 atoms, 96 k-points, bands at 17 k-points): 1.8 min on 16 vCPUs (Intel Xeon).", "Together these used 13 vCPU-hours."]}}